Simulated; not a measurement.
{"material": "ErGa₃ on Ge(001)", "family": "metallic compounds on silicon and germanium", "design": {"semiconductor": "Ge", "face": "(001)", "contact": "ErGa3"}, "name": "ErGa₃ on Ge(001)", "semiconductor": "Ge", "semiconductor_face": "(001)", "contact": "ErGa3", "contact_structure": "relaxed from COD 1525486", "contact_space_group": "Pm-3m", "spin": "none, so any magnetic order is left out", "terminating_element": null, "segregated_element": null, "method": "Periodic cells of alternating semiconductor and contact, each with two interfaces and its own orientation of the contact, which takes the strain. The learned potential PET-MAD chose each cell's endings and arrangement. Our DFT code then relaxed all but the semiconductor's middle in r²SCAN (PAW, 480 eV). A barrier joins r²SCAN's Fermi level to the bulk's HSE06 band edges through the electrostatic potential in that middle, with spin–orbit coupling in the valence edge. It and the interface energy are means of the cell's two interfaces. The interface energy is against the bulk semiconductor and the strained contact, whose strain energy is the learned potential's, at the chemical potentials given, which are in the middle of any range that is left free, and against the pure element for any added atoms. That with no reservoir has each cell at the potentials that favour it least, of those that the two crystals allow. A relaxation has settled once its forces are under 0.12 eV/Å and the next step promises under 0.03 eV, or once they are under 0.35 eV/Å and two steps have gained under 0.03 eV.", "check_against_measurements": {"summary": "This method failed its comparison with measurements on such contacts. Against published barriers of 12 compound contacts on Si and Ge, half of them sputtered nitrides and most with one reading, it was 0.30 eV off (root mean square). The difference between two contacts was 0.36 eV off, which is worse than the 0.26 eV of predicting none, and had the right sign in only 7 of 18 pairs that differ by 0.2 eV or more. Three of the nitrides, including the worst miss, had an amorphous layer at the interface, which the calculation lacks, but it fails without them too. SiGe and interface energies are unchecked. So these values are this method's, and aren't known to be a real contact's.", "properties": {}}, "known_limit": "In the comparison with measurements, six of the seven contacts on Ge whose electron barriers were calculated under 0.35 eV measure 0.49 to 0.60 eV. So a low calculated electron barrier on Ge, or a high one for holes, is probably not a real contact's. Where our DFT code holds a lanthanide's 4f shell in the core, it uses pslibrary's PAW files with an added f projector. That projector was set by agreement with VASP, so a repeat in VASP isn't wholly independent.", "notes": ["the 4f electrons of Er are held in the core, as for a trivalent atom", "every interface is clean and at 0 K; the search lets the outer 3 to 4 Å of each crystal mix, which for a reactive metal can take up most or all of the contact, as that may be only 11 Å thick", "the search is short and can miss the lowest arrangement, and the barriers have no image lowering or band bending", "the k-mesh is shifted to leave out the zone's centre, so states at a band's very edge aren't sampled; a negative barrier means that the Fermi level lies in the band, and its size is rough", "VASP supplied the band edges' small steps from the k-mesh to the true extrema, and the spin–orbit shift", "the learned potential was given Y in place of Er"], "caution": "Some of these results are doubtful; see the notes after them.", "electron_barrier_eV": 0.26, "hole_barrier_eV": 0.4, "hse06_band_gap_eV": 0.65, "interface_energy_J_per_m2": 0.31, "interface_energy_with_no_reservoir_J_per_m2": 0.99, "values_are": "means over the cells", "cells_without_a_result": 0, "barrier_standard_error_eV": 0.07, "barrier_standard_error_is": "from the 0.14 eV by which such a contact's cells usually scatter", "chemical_potentials_against_the_elements_eV": {"Ge": 0.0, "Er": -1.09, "Ga": -0.36}, "cells": [{"contact_face": "(100)", "contact_strains_percent": [-4.5, -4.5], "area_angstrom2": 64.4, "formula": "Er16Ga35Ge60", "electron_barrier_eV": 0.31, "hole_barrier_eV": 0.35, "interface_energy_J_per_m2": 0.13, "rough_electron_barriers_at_the_semiconductors_upper_and_lower_faces_from_the_field_in_its_middle_eV": [0.45, 0.16], "k_mesh": [4, 4, 1], "largest_force_eV_per_angstrom": 0.051, "relaxation_settled": true, "thickest_mixed_layer_angstrom": 0.0, "contact_atoms": 51, "contact_atoms_over_3.6_angstrom_from_the_semiconductors": 40, "structure_from_the_learned_potential": {"lattice_angstrom": [[8.027, 0.0, 0.0], [0.0, 8.027, 0.0], [-2.086, -1.982, 37.215]], "species": ["Ga", "Ga", "Ga", "Ga", "Ga", "Ga", "Ga", "Ga", "Ga", "Ga", "Ga", "Er", "Er", "Er", "Er", "Ge", "Ge", "Ge", "Ge", "Ge", "Ge", "Ge", "Ge", "Ge", "Ge", "Ge", "Ge", "Ge", "Ge", "Ge", "Ge", "Ge", "Ge", "Ge", "Ge", "Ge", "Ge", "Ge", "Ge", "Ge", "Ge", "Ge", "Ge", "Ge", "Ge", "Ge", "Ge", "Ge", "Ge", "Ge", "Ge", "Ge", "Ge", "Ge", "Ge", "Ge", "Ge", "Ge", "Ge", "Ge", "Ge", "Ge", "Ge", "Ge", "Ge", "Ge", "Ge", "Ge", "Ge", "Ge", "Ge", "Ge", "Ge", "Ge", "Ge", "Er", "Er", "Er", "Er", "Ga", "Ga", "Ga", "Ga", "Ga", "Ga", "Ga", "Ga", "Ga", "Ga", "Ga", "Ga", "Er", "Er", "Er", "Er", "Ga", "Ga", "Ga", "Ga", "Ga", "Ga", "Ga", "Ga", "Ga", "Ga", "Ga", "Ga", "Er", "Er", "Er", "Er"], "cartesian_positions_angstrom": [[8.101, 6.004, -14.01], [4.088, 6.005, -13.999], [2.091, 7.984, -14.001], [2.092, 4.019, -14.006], [4.272, 1.994, -13.894], [7.953, 1.993, -13.897], [6.117, 3.857, -13.864], [6.115, 0.127, -13.863], [2.095, 1.991, -12.458], [6.097, 6.006, -12.386], [2.072, 6.002, -12.35], [4.133, 3.969, -11.401], [8.101, 3.97, -11.387], [8.102, 0.019, -11.389], [4.132, 0.02, -11.4], [6.108, 2.001, -10.319], [2.112, 2.006, -10.003], [6.175, 6.016, -9.931], [2.176, 6.02, -9.944], [6.036, 0.112, -8.627], [6.036, 3.897, -8.626], [2.016, 0.018, -8.538], [2.017, 4.0, -8.538], [4.052, 0.012, -7.127], [4.053, 4.005, -7.127], [8.002, 0.012, -7.125], [8.003, 4.005, -7.125], [4.021, 6.022, -5.697], [4.016, 2.009, -5.684], [-0.006, 6.021, -5.695], [0.001, 2.008, -5.682], [6.02, 2.007, -4.257], [6.02, 6.02, -4.257], [2.007, 2.007, -4.257], [2.007, 6.02, -4.257], [6.02, 4.013, -2.838], [6.02, 8.027, -2.838], [2.007, 4.013, -2.838], [2.007, 8.027, -2.838], [0.0, 0.0, -1.419], [0.0, 4.013, -1.419], [4.013, 0.0, -1.419], [4.013, 4.013, -1.419], [0.0, 2.007, 0.0], [0.0, 6.02, 0.0], [4.013, 2.007, 0.0], [4.013, 6.02, 0.0], [2.007, 6.02, 1.419], [2.007, 2.007, 1.419], [6.02, 6.02, 1.419], [6.02, 2.007, 1.419], [2.007, 8.027, 2.838], [2.007, 4.013, 2.838], [6.02, 8.027, 2.838], [6.02, 4.013, 2.838], [4.013, 4.013, 4.257], [4.013, 0.0, 4.257], [8.027, 4.013, 4.257], [8.027, 0.0, 4.257], [4.011, 6.019, 5.683], [4.01, 2.007, 5.682], [8.025, 6.02, 5.686], [8.024, 2.006, 5.686], [2.005, 6.018, 7.113], [2.005, 2.005, 7.113], [6.014, 2.006, 7.112], [6.015, 6.018, 7.113], [2.002, 4.012, 8.556], [6.016, 4.012, 8.556], [2.003, 8.025, 8.555], [6.015, 8.025, 8.555], [8.021, 4.014, 10.107], [4.008, 4.014, 10.107], [4.007, 0.0, 10.106], [8.021, 0.0, 10.107], [1.999, 6.024, 11.165], [6.012, 6.024, 11.165], [1.999, 2.01, 11.165], [6.012, 2.01, 11.165], [6.007, 0.004, 13.501], [2.01, 0.004, 13.501], [1.997, 4.017, 13.499], [6.019, 4.017, 13.498], [8.023, 2.016, 13.524], [-0.004, 6.021, 13.524], [4.01, 6.033, 13.528], [4.01, 2.004, 13.528], [4.011, 4.018, 15.242], [4.011, 0.005, 15.278], [-0.003, 4.018, 15.262], [-0.003, 0.005, 15.241], [2.003, 2.013, 16.093], [2.003, 6.022, 16.093], [6.022, 2.013, 16.095], [6.022, 6.022, 16.093], [2.024, 4.021, 18.437], [1.987, 0.006, 18.428], [6.004, 4.021, 18.437], [6.044, 0.006, 18.427], [4.014, 2.034, 18.43], [4.014, 6.008, 18.43], [0.004, 1.995, 18.442], [0.003, 6.047, 18.442], [4.016, 4.02, 20.249], [4.016, 0.007, 20.134], [0.004, 4.02, 20.162], [0.004, 0.006, 20.259], [2.025, 2.004, 20.968], [2.024, 6.036, 20.971], [6.012, 2.003, 20.96], [6.012, 6.037, 20.963]]}, "structure_relaxed_in_r2scan": {"lattice_angstrom": [[8.027, 0.0, 0.0], [0.0, 8.027, 0.0], [-2.074, -1.994, 36.598]], "species": ["Ga", "Ga", "Ga", "Ga", "Ga", "Ga", "Ga", "Ga", "Ga", "Ga", "Ga", "Er", "Er", "Er", "Er", "Ge", "Ge", "Ge", "Ge", "Ge", "Ge", "Ge", "Ge", "Ge", "Ge", "Ge", "Ge", "Ge", "Ge", "Ge", "Ge", "Ge", "Ge", "Ge", "Ge", "Ge", "Ge", "Ge", "Ge", "Ge", "Ge", "Ge", "Ge", "Ge", "Ge", "Ge", "Ge", "Ge", "Ge", "Ge", "Ge", "Ge", "Ge", "Ge", "Ge", "Ge", "Ge", "Ge", "Ge", "Ge", "Ge", "Ge", "Ge", "Ge", "Ge", "Ge", "Ge", "Ge", "Ge", "Ge", "Ge", "Ge", "Ge", "Ge", "Ge", "Er", "Er", "Er", "Er", "Ga", "Ga", "Ga", "Ga", "Ga", "Ga", "Ga", "Ga", "Ga", "Ga", "Ga", "Ga", "Er", "Er", "Er", "Er", "Ga", "Ga", "Ga", "Ga", "Ga", "Ga", "Ga", "Ga", "Ga", "Ga", "Ga", "Ga", "Er", "Er", "Er", "Er"], "cartesian_positions_angstrom": [[8.043, 6.017, -14.02], [4.076, 6.017, -13.994], [2.085, 7.988, -13.974], [2.086, 4.044, -13.974], [4.23, 2.005, -13.893], [7.977, 2.004, -13.901], [6.115, 3.867, -13.816], [6.115, 0.141, -13.816], [2.071, 2.003, -12.384], [6.054, 6.017, -12.316], [2.012, 6.016, -12.296], [4.128, 3.959, -11.428], [8.112, 3.971, -11.403], [8.113, 0.036, -11.402], [4.128, 0.049, -11.429], [6.113, 2.005, -10.366], [2.189, 2.008, -9.971], [6.314, 6.02, -9.906], [2.356, 6.022, -9.936], [6.009, 0.13, -8.636], [6.008, 3.883, -8.636], [1.986, 0.009, -8.54], [1.986, 4.008, -8.54], [4.02, 0.011, -7.128], [4.02, 4.002, -7.128], [7.978, 0.012, -7.125], [7.978, 4.002, -7.125], [4.023, 6.02, -5.702], [4.013, 2.007, -5.686], [-0.011, 6.02, -5.701], [0.002, 2.007, -5.684], [6.02, 2.007, -4.257], [6.02, 6.02, -4.257], [2.007, 2.007, -4.257], [2.007, 6.02, -4.257], [6.02, 4.013, -2.838], [6.02, 8.027, -2.838], [2.007, 4.013, -2.838], [2.007, 8.027, -2.838], [0.0, 0.0, -1.419], [0.0, 4.013, -1.419], [4.013, 0.0, -1.419], [4.013, 4.013, -1.419], [0.0, 2.007, 0.0], [0.0, 6.02, 0.0], [4.013, 2.007, 0.0], [4.013, 6.02, 0.0], [2.007, 6.02, 1.419], [2.007, 2.007, 1.419], [6.02, 6.02, 1.419], [6.02, 2.007, 1.419], [2.007, 8.027, 2.838], [2.007, 4.013, 2.838], [6.02, 8.027, 2.838], [6.02, 4.013, 2.838], [4.013, 4.013, 4.257], [4.013, 0.0, 4.257], [8.027, 4.013, 4.257], [8.027, 0.0, 4.257], [4.012, 6.02, 5.708], [4.012, 2.006, 5.708], [8.025, 6.02, 5.708], [8.024, 2.007, 5.709], [2.005, 6.024, 7.153], [2.004, 2.009, 7.152], [6.018, 2.008, 7.153], [6.018, 6.023, 7.153], [1.998, 4.016, 8.622], [6.014, 4.016, 8.622], [2.0, 8.03, 8.624], [6.013, 8.029, 8.624], [8.02, 4.02, 10.229], [4.006, 4.019, 10.23], [4.007, 0.006, 10.227], [8.02, 0.006, 10.236], [2.003, 6.025, 11.167], [6.009, 6.024, 11.168], [2.003, 2.017, 11.168], [6.009, 2.018, 11.168], [6.003, 0.009, 13.418], [2.012, 0.008, 13.418], [1.998, 4.022, 13.419], [6.022, 4.022, 13.419], [8.017, 2.027, 13.542], [-0.009, 6.017, 13.542], [4.002, 6.033, 13.548], [4.002, 2.011, 13.549], [4.005, 4.022, 15.322], [4.006, 0.009, 15.352], [-0.008, 4.022, 15.342], [-0.005, 0.009, 15.298], [1.993, 2.017, 15.947], [1.993, 6.028, 15.947], [6.02, 2.015, 15.944], [6.02, 6.03, 15.944], [2.014, 4.023, 18.125], [1.984, 0.01, 18.131], [6.03, 4.023, 18.123], [6.029, 0.01, 18.124], [4.013, 2.036, 18.126], [4.013, 6.011, 18.127], [0.002, 1.983, 18.18], [0.002, 6.064, 18.18], [4.018, 4.024, 20.033], [4.013, 0.01, 19.975], [-0.0, 4.024, 20.032], [0.005, 0.011, 20.189], [2.035, 2.018, 20.454], [2.035, 6.03, 20.454], [6.002, 2.011, 20.443], [6.003, 6.037, 20.443]]}}, {"contact_face": "(100)", "contact_strains_percent": [-4.5, -4.5], "area_angstrom2": 80.5, "formula": "Er23Ga45Ge81", "electron_barrier_eV": 0.23, "hole_barrier_eV": 0.42, "interface_energy_J_per_m2": 0.19, "rough_electron_barriers_at_the_semiconductors_upper_and_lower_faces_from_the_field_in_its_middle_eV": [0.37, 0.1], "depth_of_the_deepest_atom_whose_bonding_differs_from_the_bulks_angstrom": 4.3, "k_mesh": [4, 4, 1], "largest_force_eV_per_angstrom": 0.113, "relaxation_settled": true, "thickest_mixed_layer_angstrom": 3.3, "contact_atoms": 68, "contact_atoms_over_3.6_angstrom_from_the_semiconductors": 43, "structure_from_the_learned_potential": {"lattice_angstrom": [[4.013, 8.027, 0.0], [-8.027, 4.013, 0.0], [-3.448, -1.66, 39.753]], "species": ["Ga", "Ga", "Ga", "Ga", "Ga", "Ga", "Ga", "Ga", "Ga", "Ga", "Ga", "Ga", "Ga", "Ga", "Ga", "Er", "Er", "Er", "Er", "Er", "Ge", "Ge", "Ge", "Er", "Ge", "Ge", "Ge", "Er", "Ge", "Ge", "Ge", "Ge", "Ge", "Ge", "Ge", "Ge", "Ge", "Ge", "Ge", "Ge", "Ge", "Ge", "Ge", "Ge", "Ge", "Ge", "Ge", "Ge", "Ge", "Ge", "Ge", "Ge", "Ge", "Ge", "Ge", "Ge", "Ge", "Ge", "Ge", "Ge", "Ge", "Ge", "Ge", "Ge", "Ge", "Ge", "Ge", "Ge", "Ge", "Ge", "Ge", "Ge", "Ge", "Ge", "Ge", "Ge", "Ge", "Ge", "Ge", "Ge", "Ge", "Ge", "Ge", "Ge", "Ge", "Ge", "Ge", "Ge", "Ge", "Ge", "Ge", "Ge", "Ge", "Ge", "Ge", "Er", "Ge", "Ge", "Ge", "Ge", "Ge", "Er", "Er", "Er", "Er", "Er", "Ge", "Ge", "Ge", "Ga", "Ga", "Ga", "Ga", "Ga", "Ga", "Ga", "Ga", "Ga", "Ga", "Ga", "Ga", "Ga", "Ga", "Ga", "Er", "Er", "Er", "Er", "Er", "Ga", "Ga", "Ga", "Ga", "Ga", "Ga", "Ga", "Ga", "Ga", "Ga", "Ga", "Ga", "Ga", "Ga", "Ga", "Er", "Er", "Er", "Er", "Er"], "cartesian_positions_angstrom": [[-4.195, 4.165, -15.878], [-0.721, 6.62, -15.822], [-3.627, 9.731, -15.842], [-0.398, 9.313, -15.806], [-7.063, 4.615, -15.846], [-3.959, 6.987, -15.836], [-1.219, 3.631, -15.809], [2.242, 8.896, -15.694], [1.43, 3.357, -15.692], [1.83, 6.169, -15.633], [-1.87, 10.943, -14.418], [-2.45, 5.352, -14.418], [-0.127, 2.039, -14.011], [-5.076, 8.534, -13.877], [0.704, 7.814, -13.766], [-2.228, 8.162, -13.661], [-2.927, 2.651, -13.274], [-5.35, 5.657, -13.14], [0.2, 5.047, -12.958], [3.483, 7.256, -12.853], [-1.598, 10.579, -11.997], [-2.694, 5.779, -11.988], [0.011, 2.482, -11.533], [-0.12, 8.181, -10.828], [2.412, 6.036, -10.223], [-5.996, 6.098, -10.154], [-1.943, 1.935, -10.158], [-4.029, 4.047, -10.151], [-1.286, 5.706, -9.974], [-2.876, 10.103, -9.936], [-5.957, 8.078, -8.706], [-2.094, 7.908, -8.686], [2.056, 7.966, -8.628], [-6.29, 4.118, -8.488], [-1.803, 3.823, -8.438], [-0.037, 8.075, -7.23], [-4.031, 7.956, -7.171], [-4.05, 4.001, -7.111], [0.172, 4.03, -7.077], [3.89, 8.066, -6.988], [-0.006, 10.02, -5.703], [-4.014, 6.009, -5.684], [-4.013, 9.979, -5.698], [0.008, 2.054, -5.631], [0.001, 6.08, -5.719], [2.007, 6.02, -4.257], [-2.007, 2.007, -4.257], [-2.007, 6.02, -4.257], [-2.007, 10.033, -4.257], [-6.02, 6.02, -4.257], [2.007, 8.027, -2.838], [-2.007, 4.013, -2.838], [-2.007, 8.027, -2.838], [-6.02, 4.013, -2.838], [-6.02, 8.027, -2.838], [-4.013, 8.027, -1.419], [0.0, 0.0, -1.419], [0.0, 4.013, -1.419], [0.0, 8.027, -1.419], [-4.013, 4.013, -1.419], [-4.013, 10.033, 0.0], [0.0, 2.007, 0.0], [0.0, 6.02, 0.0], [0.0, 10.033, 0.0], [-4.013, 6.02, 0.0], [-2.007, 6.02, 1.419], [-2.007, 10.033, 1.419], [-6.02, 6.02, 1.419], [2.007, 6.02, 1.419], [-2.007, 2.007, 1.419], [-2.007, 8.027, 2.838], [-6.02, 4.013, 2.838], [-6.02, 8.027, 2.838], [2.007, 8.027, 2.838], [-2.007, 4.013, 2.838], [0.0, 4.013, 4.257], [0.0, 8.027, 4.257], [-4.013, 4.013, 4.257], [-4.013, 8.027, 4.257], [0.0, 0.0, 4.257], [-0.009, 6.015, 5.676], [0.044, 10.026, 5.669], [-3.962, 6.032, 5.73], [-4.057, 10.016, 5.721], [-0.105, 2.022, 5.645], [-6.112, 6.101, 6.96], [-1.94, 9.993, 7.067], [-2.041, 2.009, 7.193], [-1.904, 6.009, 7.228], [1.892, 6.08, 7.198], [-6.176, 4.107, 8.348], [-6.186, 7.916, 8.615], [-1.944, 3.974, 8.709], [-1.669, 8.027, 8.703], [2.075, 8.162, 8.788], [-4.037, 10.059, 9.178], [-4.165, 4.738, 9.562], [-3.936, 7.235, 9.707], [-0.139, 3.04, 10.167], [0.214, 8.366, 10.413], [-6.148, 3.656, 10.959], [3.097, 8.312, 11.679], [-2.245, 8.823, 11.916], [-5.66, 6.504, 11.921], [-3.321, 3.182, 11.921], [0.049, 5.687, 11.827], [-0.468, 2.902, 12.74], [-5.106, 9.5, 12.224], [-2.789, 6.023, 12.491], [-3.533, 10.581, 14.211], [-7.129, 5.103, 14.278], [-0.863, 10.15, 14.292], [-4.024, 7.711, 14.279], [-4.512, 4.813, 14.333], [-2.277, 1.498, 14.316], [1.272, 4.158, 14.301], [-1.646, 4.563, 14.36], [1.579, 6.94, 14.216], [-1.048, 7.344, 14.33], [-6.039, 3.745, 17.483], [-0.437, 2.795, 15.887], [-2.826, 6.112, 16.156], [-5.185, 9.412, 16.05], [0.403, 8.46, 17.474], [-5.65, 6.556, 16.686], [0.014, 5.63, 16.722], [-2.399, 8.939, 16.663], [3.206, 8.119, 16.708], [-3.232, 3.257, 16.692], [-7.291, 5.403, 19.14], [-1.626, 4.474, 19.046], [-4.01, 7.706, 19.036], [1.682, 6.782, 19.103], [-0.818, 10.116, 19.181], [-4.338, 4.96, 19.117], [1.208, 4.071, 19.09], [-1.313, 7.244, 19.097], [-3.686, 10.441, 19.124], [-1.932, 1.754, 19.116], [-6.039, 3.724, 20.828], [-0.404, 2.929, 20.941], [-2.817, 6.099, 20.869], [-5.214, 9.247, 20.925], [0.418, 8.474, 20.765], [-5.612, 6.483, 21.712], [-0.022, 5.721, 21.617], [-2.372, 8.909, 21.649], [3.186, 8.1, 21.61], [-3.213, 3.27, 21.636]]}, "structure_relaxed_in_r2scan": {"lattice_angstrom": [[4.013, 8.027, 0.0], [-8.027, 4.013, 0.0], [-3.724, -1.708, 38.674]], "species": ["Ga", "Ga", "Ga", "Ga", "Ga", "Ga", "Ga", "Ga", "Ga", "Ga", "Ga", "Ga", "Ga", "Ga", "Ga", "Er", "Er", "Er", "Er", "Er", "Ge", "Ge", "Ge", "Er", "Ge", "Ge", "Ge", "Er", "Ge", "Ge", "Ge", "Ge", "Ge", "Ge", "Ge", "Ge", "Ge", "Ge", "Ge", "Ge", "Ge", "Ge", "Ge", "Ge", "Ge", "Ge", "Ge", "Ge", "Ge", "Ge", "Ge", "Ge", "Ge", "Ge", "Ge", "Ge", "Ge", "Ge", "Ge", "Ge", "Ge", "Ge", "Ge", "Ge", "Ge", "Ge", "Ge", "Ge", "Ge", "Ge", "Ge", "Ge", "Ge", "Ge", "Ge", "Ge", "Ge", "Ge", "Ge", "Ge", "Ge", "Ge", "Ge", "Ge", "Ge", "Ge", "Ge", "Ge", "Ge", "Ge", "Ge", "Ge", "Ge", "Ge", "Ge", "Er", "Ge", "Ge", "Ge", "Ge", "Ge", "Er", "Er", "Er", "Er", "Er", "Ge", "Ge", "Ge", "Ga", "Ga", "Ga", "Ga", "Ga", "Ga", "Ga", "Ga", "Ga", "Ga", "Ga", "Ga", "Ga", "Ga", "Ga", "Er", "Er", "Er", "Er", "Er", "Ga", "Ga", "Ga", "Ga", "Ga", "Ga", "Ga", "Ga", "Ga", "Ga", "Ga", "Ga", "Ga", "Ga", "Ga", "Er", "Er", "Er", "Er", "Er"], "cartesian_positions_angstrom": [[-4.304, 4.23, -15.653], [-1.027, 6.537, -15.606], [-3.73, 9.775, -15.635], [-0.596, 9.33, -15.657], [-7.217, 4.657, -15.652], [-4.039, 6.952, -15.593], [-1.411, 3.698, -15.56], [2.12, 8.895, -15.525], [1.29, 3.339, -15.479], [1.685, 6.172, -15.481], [-2.001, 11.024, -14.219], [-2.693, 5.322, -13.947], [-0.292, 2.038, -13.75], [-5.192, 8.518, -13.696], [0.552, 7.755, -13.675], [-2.32, 8.242, -13.594], [-3.158, 2.537, -13.308], [-5.478, 5.701, -13.004], [0.022, 4.994, -13.044], [3.355, 7.216, -12.91], [-1.648, 10.627, -11.857], [-2.838, 6.338, -11.641], [-0.17, 2.713, -11.273], [-0.264, 8.158, -10.776], [2.464, 6.054, -10.162], [-6.144, 6.032, -10.081], [-2.131, 1.92, -10.041], [-3.995, 4.226, -10.208], [-1.099, 5.502, -10.08], [-2.893, 10.064, -9.82], [-5.958, 8.054, -8.685], [-2.056, 7.835, -8.621], [2.043, 7.938, -8.561], [-6.251, 4.06, -8.447], [-1.875, 3.821, -8.399], [-0.022, 8.044, -7.175], [-4.027, 7.972, -7.15], [-4.074, 4.019, -7.095], [0.152, 4.02, -7.078], [3.91, 8.076, -6.961], [-0.001, 10.018, -5.703], [-4.022, 6.02, -5.675], [-4.015, 9.994, -5.689], [0.01, 2.061, -5.62], [-0.003, 6.052, -5.702], [2.007, 6.02, -4.257], [-2.007, 2.007, -4.257], [-2.007, 6.02, -4.257], [-2.007, 10.033, -4.257], [-6.02, 6.02, -4.257], [2.007, 8.027, -2.838], [-2.007, 4.013, -2.838], [-2.007, 8.027, -2.838], [-6.02, 4.013, -2.838], [-6.02, 8.027, -2.838], [-4.013, 8.027, -1.419], [0.0, 0.0, -1.419], [0.0, 4.013, -1.419], [0.0, 8.027, -1.419], [-4.013, 4.013, -1.419], [-4.013, 10.033, 0.0], [0.0, 2.007, 0.0], [0.0, 6.02, 0.0], [0.0, 10.033, 0.0], [-4.013, 6.02, 0.0], [-2.007, 6.02, 1.419], [-2.007, 10.033, 1.419], [-6.02, 6.02, 1.419], [2.007, 6.02, 1.419], [-2.007, 2.007, 1.419], [-2.007, 8.027, 2.838], [-6.02, 4.013, 2.838], [-6.02, 8.027, 2.838], [2.007, 8.027, 2.838], [-2.007, 4.013, 2.838], [0.0, 4.013, 4.257], [0.0, 8.027, 4.257], [-4.013, 4.013, 4.257], [-4.013, 8.027, 4.257], [0.0, 0.0, 4.257], [-0.011, 6.027, 5.634], [0.039, 10.022, 5.665], [-3.992, 6.019, 5.702], [-4.032, 10.049, 5.715], [-0.097, 1.997, 5.658], [-6.099, 5.968, 6.981], [-1.939, 10.02, 7.096], [-2.054, 1.959, 7.183], [-1.927, 6.011, 7.124], [1.904, 6.123, 7.13], [-5.922, 4.072, 8.52], [-6.042, 7.937, 8.393], [-1.871, 3.998, 8.535], [-1.806, 8.002, 8.641], [1.915, 8.126, 8.826], [-4.053, 10.19, 9.142], [-3.921, 4.79, 9.742], [-4.007, 7.344, 9.773], [0.124, 4.045, 9.96], [-0.039, 8.344, 10.39], [-6.514, 3.667, 11.022], [2.69, 8.174, 11.771], [-2.628, 8.831, 11.999], [-5.979, 6.432, 11.93], [-3.72, 3.145, 12.068], [-0.325, 5.836, 12.078], [-0.781, 2.884, 12.225], [-5.486, 9.402, 12.257], [-3.151, 6.027, 12.428], [-3.985, 10.549, 14.209], [-7.622, 5.175, 14.156], [-1.246, 10.07, 14.235], [-4.405, 7.699, 14.241], [-4.919, 4.796, 14.222], [-2.491, 1.562, 14.219], [0.813, 4.088, 14.2], [-2.021, 4.472, 14.261], [1.256, 6.932, 14.256], [-1.522, 7.348, 14.31], [-6.424, 3.664, 16.48], [-0.823, 2.822, 16.038], [-3.224, 6.084, 16.26], [-5.623, 9.317, 16.212], [-0.017, 8.472, 16.454], [-6.052, 6.486, 16.443], [-0.411, 5.638, 16.482], [-2.833, 8.889, 16.502], [2.804, 8.095, 16.517], [-3.618, 3.264, 16.464], [-7.639, 5.306, 18.642], [-2.027, 4.436, 18.638], [-4.451, 7.672, 18.624], [1.196, 6.842, 18.622], [-1.233, 10.107, 18.652], [-4.826, 4.875, 18.641], [0.79, 4.051, 18.623], [-1.663, 7.246, 18.627], [-4.038, 10.474, 18.649], [-2.409, 1.684, 18.637], [-6.439, 3.682, 20.61], [-0.82, 2.864, 20.647], [-3.241, 6.052, 20.62], [-5.646, 9.262, 20.61], [-0.028, 8.475, 20.483], [-6.042, 6.469, 20.908], [-0.441, 5.676, 20.834], [-2.808, 8.876, 20.874], [2.766, 8.08, 20.824], [-3.625, 3.231, 20.889]]}}, {"contact_face": "(100)", "contact_strains_percent": [6.8, 6.8], "area_angstrom2": 80.5, "formula": "Er20Ga37Ge77", "electron_barrier_eV": 0.26, "hole_barrier_eV": 0.39, "interface_energy_J_per_m2": 0.48, "rough_electron_barriers_at_the_semiconductors_upper_and_lower_faces_from_the_field_in_its_middle_eV": [0.2, 0.32], "depth_of_the_deepest_atom_whose_bonding_differs_from_the_bulks_angstrom": 4.3, "k_mesh": [4, 4, 1], "largest_force_eV_per_angstrom": 0.063, "relaxation_settled": true, "thickest_mixed_layer_angstrom": 3.0, "contact_atoms": 57, "contact_atoms_over_3.6_angstrom_from_the_semiconductors": 30, "structure_from_the_learned_potential": {"lattice_angstrom": [[4.013, 8.027, 0.0], [-8.027, 4.013, 0.0], [0.668, -3.756, 36.542]], "species": ["Ga", "Ga", "Ga", "Ga", "Ga", "Ga", "Ga", "Ga", "Ga", "Ga", "Ga", "Er", "Er", "Er", "Er", "Ga", "Ge", "Ge", "Ge", "Er", "Er", "Ge", "Ge", "Ge", "Ge", "Ge", "Ge", "Ge", "Ge", "Ge", "Ge", "Ge", "Ge", "Ge", "Ge", "Ge", "Ge", "Ge", "Ge", "Ge", "Ge", "Ge", "Ge", "Ge", "Ge", "Ge", "Ge", "Ge", "Ge", "Ge", "Ge", "Ge", "Ge", "Ge", "Ge", "Ge", "Ge", "Ge", "Ge", "Ge", "Ge", "Ge", "Ge", "Ge", "Ge", "Ge", "Ge", "Ge", "Ge", "Ge", "Ge", "Ge", "Ge", "Ge", "Ge", "Ge", "Ge", "Ge", "Ge", "Ge", "Ge", "Ge", "Ge", "Ge", "Ge", "Ge", "Er", "Er", "Ge", "Ge", "Ge", "Ge", "Ge", "Ge", "Ge", "Ge", "Er", "Er", "Er", "Ge", "Er", "Ga", "Ga", "Ga", "Ga", "Ga", "Ga", "Ga", "Ga", "Ga", "Ga", "Ga", "Ga", "Ga", "Er", "Er", "Er", "Er", "Ga", "Ga", "Ga", "Ga", "Ga", "Ga", "Ga", "Ga", "Ga", "Ga", "Ga", "Ga", "Er", "Er", "Er", "Er"], "cartesian_positions_angstrom": [[-3.938, 7.935, -13.82], [-2.555, 5.478, -13.828], [-5.267, 5.023, -13.763], [0.456, 6.46, -13.683], [0.099, 9.241, -13.699], [2.85, 7.819, -13.612], [-1.371, 2.618, -13.617], [1.364, 3.482, -13.627], [-2.543, 10.459, -13.738], [-0.622, 4.674, -11.963], [-4.515, 6.456, -11.788], [-1.756, 7.775, -11.848], [-3.636, 3.403, -11.668], [-5.169, 9.609, -11.602], [-7.282, 4.778, -11.526], [1.206, 8.268, -11.423], [1.233, 3.346, -10.486], [-2.31, 10.215, -10.373], [-1.497, 1.953, -9.99], [-0.038, 6.034, -9.354], [-4.088, 6.162, -9.041], [-1.961, 8.249, -8.791], [-6.045, 4.063, -8.729], [-2.079, 3.98, -8.701], [2.205, 7.859, -8.713], [2.066, 4.417, -8.386], [0.07, 8.108, -7.234], [-4.043, 3.864, -7.158], [-3.935, 12.01, -7.17], [-0.065, 3.987, -7.087], [-3.854, 8.155, -7.042], [0.004, 9.982, -5.67], [-4.001, 5.977, -5.714], [-3.995, 10.113, -5.636], [0.0, 1.956, -5.703], [-0.033, 6.067, -5.717], [2.007, 6.02, -4.257], [-2.007, 2.007, -4.257], [-2.007, 6.02, -4.257], [-2.007, 10.033, -4.257], [-6.02, 6.02, -4.257], [2.007, 8.027, -2.838], [-2.007, 4.013, -2.838], [-2.007, 8.027, -2.838], [-6.02, 4.013, -2.838], [-6.02, 8.027, -2.838], [-4.013, 8.027, -1.419], [0.0, 0.0, -1.419], [0.0, 4.013, -1.419], [0.0, 8.027, -1.419], [-4.013, 4.013, -1.419], [-4.013, 10.033, 0.0], [0.0, 2.007, 0.0], [0.0, 6.02, 0.0], [0.0, 10.033, 0.0], [-4.013, 6.02, 0.0], [-2.007, 6.02, 1.419], [-2.007, 10.033, 1.419], [-6.02, 6.02, 1.419], [2.007, 6.02, 1.419], [-2.007, 2.007, 1.419], [-2.007, 8.027, 2.838], [-6.02, 4.013, 2.838], [-6.02, 8.027, 2.838], [2.007, 8.027, 2.838], [-2.007, 4.013, 2.838], [0.0, 4.013, 4.257], [0.0, 8.027, 4.257], [-4.013, 4.013, 4.257], [-4.013, 8.027, 4.257], [0.0, 0.0, 4.257], [0.026, 6.021, 5.67], [-0.012, 10.019, 5.698], [-4.026, 6.022, 5.678], [-3.989, 10.036, 5.713], [-0.055, 2.011, 5.696], [-1.995, 6.031, 7.046], [2.02, 6.047, 7.114], [-6.046, 6.046, 7.102], [-1.984, 9.976, 7.186], [-2.064, 1.968, 7.192], [-5.961, 8.113, 8.599], [-2.067, 7.87, 8.673], [-5.988, 4.008, 8.626], [-1.997, 4.178, 8.641], [1.95, 7.842, 8.814], [-0.031, 2.008, 9.372], [0.003, 10.01, 9.675], [-4.067, 7.621, 10.153], [-4.014, 4.893, 10.059], [0.103, 4.734, 10.166], [-3.884, 11.138, 10.118], [-0.29, 7.153, 10.377], [0.285, 0.853, 11.973], [-4.028, 2.645, 12.478], [1.96, 4.871, 12.491], [-3.042, 9.652, 12.539], [1.528, 7.943, 12.592], [-0.907, 3.527, 12.692], [-1.839, 6.687, 12.635], [-4.985, 5.86, 12.637], [-7.886, 4.732, 14.704], [-5.318, 3.439, 14.56], [0.07, 5.849, 14.497], [-0.921, 8.584, 14.551], [2.848, 6.139, 14.648], [1.41, 3.422, 14.642], [-2.579, 2.063, 14.666], [-2.845, 4.913, 14.687], [-3.757, 7.688, 14.733], [-3.937, 2.761, 16.775], [0.073, 0.775, 17.774], [-1.84, 6.765, 16.667], [2.131, 4.77, 16.78], [1.317, 7.827, 16.615], [-2.947, 9.99, 16.606], [-0.84, 3.577, 16.61], [-5.184, 5.666, 16.606], [-2.194, 1.896, 18.831], [-5.697, 3.618, 18.87], [0.166, 5.743, 18.51], [-3.987, 7.804, 18.518], [-0.86, 8.855, 18.546], [3.001, 6.472, 18.851], [-2.984, 4.663, 18.539], [1.256, 3.084, 18.822], [-3.931, 2.724, 20.667], [0.142, 0.716, 20.89], [-1.918, 6.75, 20.003], [2.127, 4.75, 20.735], [0.95, 7.667, 20.788], [-2.857, 9.556, 20.852], [-0.94, 3.95, 20.794], [-4.773, 5.826, 20.796]]}, "structure_relaxed_in_r2scan": {"lattice_angstrom": [[4.013, 8.027, 0.0], [-8.027, 4.013, 0.0], [0.7, -3.79, 35.885]], "species": ["Ga", "Ga", "Ga", "Ga", "Ga", "Ga", "Ga", "Ga", "Ga", "Ga", "Ga", "Er", "Er", "Er", "Er", "Ga", "Ge", "Ge", "Ge", "Er", "Er", "Ge", "Ge", "Ge", "Ge", "Ge", "Ge", "Ge", "Ge", "Ge", "Ge", "Ge", "Ge", "Ge", "Ge", "Ge", "Ge", "Ge", "Ge", "Ge", "Ge", "Ge", "Ge", "Ge", "Ge", "Ge", "Ge", "Ge", "Ge", "Ge", "Ge", "Ge", "Ge", "Ge", "Ge", "Ge", "Ge", "Ge", "Ge", "Ge", "Ge", "Ge", "Ge", "Ge", "Ge", "Ge", "Ge", "Ge", "Ge", "Ge", "Ge", "Ge", "Ge", "Ge", "Ge", "Ge", "Ge", "Ge", "Ge", "Ge", "Ge", "Ge", "Ge", "Ge", "Ge", "Ge", "Er", "Er", "Ge", "Ge", "Ge", "Ge", "Ge", "Ge", "Ge", "Ge", "Er", "Er", "Er", "Ge", "Er", "Ga", "Ga", "Ga", "Ga", "Ga", "Ga", "Ga", "Ga", "Ga", "Ga", "Ga", "Ga", "Ga", "Er", "Er", "Er", "Er", "Ga", "Ga", "Ga", "Ga", "Ga", "Ga", "Ga", "Ga", "Ga", "Ga", "Ga", "Ga", "Er", "Er", "Er", "Er"], "cartesian_positions_angstrom": [[-4.115, 8.041, -13.617], [-2.778, 5.596, -13.634], [-5.347, 4.798, -13.615], [0.198, 6.331, -13.115], [-0.09, 9.297, -13.604], [2.736, 7.618, -13.354], [-1.552, 2.451, -13.267], [1.305, 3.283, -13.381], [-2.738, 10.5, -13.524], [-1.918, 5.203, -11.28], [-4.556, 6.307, -11.674], [-1.947, 8.065, -11.672], [-4.033, 3.137, -11.42], [-5.273, 9.474, -11.254], [-7.339, 4.818, -11.415], [1.068, 8.223, -11.315], [0.155, 3.72, -11.112], [-2.558, 10.262, -10.029], [-1.592, 1.927, -9.948], [-0.069, 6.135, -9.375], [-3.941, 6.149, -8.973], [-1.965, 8.286, -8.601], [-6.1, 4.262, -8.638], [-2.047, 3.972, -8.611], [2.233, 7.756, -8.69], [2.006, 4.118, -8.744], [0.129, 8.116, -7.175], [-4.074, 3.933, -7.096], [-3.962, 12.041, -7.088], [0.071, 3.976, -7.164], [-3.987, 8.174, -7.05], [0.006, 10.007, -5.651], [-4.007, 6.04, -5.692], [-4.0, 10.108, -5.618], [-0.01, 2.002, -5.683], [-0.008, 6.046, -5.738], [2.007, 6.02, -4.257], [-2.007, 2.007, -4.257], [-2.007, 6.02, -4.257], [-2.007, 10.033, -4.257], [-6.02, 6.02, -4.257], [2.007, 8.027, -2.838], [-2.007, 4.013, -2.838], [-2.007, 8.027, -2.838], [-6.02, 4.013, -2.838], [-6.02, 8.027, -2.838], [-4.013, 8.027, -1.419], [0.0, 0.0, -1.419], [0.0, 4.013, -1.419], [0.0, 8.027, -1.419], [-4.013, 4.013, -1.419], [-4.013, 10.033, 0.0], [0.0, 2.007, 0.0], [0.0, 6.02, 0.0], [0.0, 10.033, 0.0], [-4.013, 6.02, 0.0], [-2.007, 6.02, 1.419], [-2.007, 10.033, 1.419], [-6.02, 6.02, 1.419], [2.007, 6.02, 1.419], [-2.007, 2.007, 1.419], [-2.007, 8.027, 2.838], [-6.02, 4.013, 2.838], [-6.02, 8.027, 2.838], [2.007, 8.027, 2.838], [-2.007, 4.013, 2.838], [0.0, 4.013, 4.257], [0.0, 8.027, 4.257], [-4.013, 4.013, 4.257], [-4.013, 8.027, 4.257], [0.0, 0.0, 4.257], [0.078, 6.028, 5.661], [0.006, 10.018, 5.682], [-4.008, 6.012, 5.689], [-4.001, 10.038, 5.715], [-0.028, 2.01, 5.665], [-1.94, 5.975, 7.016], [2.048, 6.089, 7.176], [-6.061, 6.026, 7.105], [-1.974, 9.994, 7.163], [-2.019, 1.947, 7.137], [-5.966, 8.076, 8.56], [-1.997, 7.862, 8.58], [-5.955, 3.999, 8.646], [-1.869, 4.097, 8.598], [2.053, 7.943, 8.861], [-0.014, 2.033, 9.49], [0.12, 9.992, 9.616], [-4.03, 7.479, 9.934], [-3.878, 4.858, 9.89], [0.277, 4.775, 10.288], [-3.755, 11.225, 10.258], [-0.309, 7.173, 10.341], [0.452, 1.072, 12.126], [-4.24, 2.456, 12.397], [2.077, 4.932, 12.343], [-2.93, 9.115, 12.224], [1.737, 8.021, 12.262], [-1.458, 3.622, 12.401], [-1.811, 6.467, 12.452], [-4.783, 5.871, 12.381], [-8.326, 5.101, 14.646], [-6.093, 3.509, 14.024], [0.176, 5.829, 14.144], [-0.835, 8.346, 14.218], [3.262, 6.404, 14.254], [1.105, 3.322, 14.135], [-2.734, 2.009, 14.448], [-3.218, 4.784, 14.599], [-4.116, 7.582, 14.549], [-4.138, 2.782, 16.383], [-0.09, 0.867, 18.318], [-1.771, 6.654, 16.261], [2.094, 4.743, 16.234], [1.459, 7.785, 16.347], [-2.847, 9.562, 16.293], [-0.969, 3.698, 16.288], [-5.683, 5.522, 16.304], [-2.441, 2.064, 18.326], [-5.82, 3.3, 18.425], [0.067, 5.824, 18.204], [-4.033, 7.454, 18.166], [-0.824, 8.565, 18.236], [3.064, 6.143, 18.379], [-3.237, 4.743, 18.165], [1.138, 3.296, 18.353], [-4.036, 2.645, 20.254], [0.026, 0.609, 20.948], [-1.978, 6.623, 19.796], [2.07, 4.651, 20.352], [1.226, 7.694, 20.275], [-2.922, 9.372, 20.43], [-1.029, 3.853, 20.34], [-5.224, 5.657, 20.36]]}}, {"contact_face": "(110)", "contact_strains_percent": [1.3, -4.5], "area_angstrom2": 96.6, "formula": "Er21Ga49Ge96", "electron_barrier_eV": 0.23, "hole_barrier_eV": 0.42, "interface_energy_J_per_m2": 0.46, "rough_electron_barriers_at_the_semiconductors_upper_and_lower_faces_from_the_field_in_its_middle_eV": [0.28, 0.18], "depth_of_the_deepest_atom_whose_bonding_differs_from_the_bulks_angstrom": 4.2, "k_mesh": [4, 2, 1], "largest_force_eV_per_angstrom": 0.085, "relaxation_settled": true, "thickest_mixed_layer_angstrom": 2.8, "contact_atoms": 70, "contact_atoms_over_3.6_angstrom_from_the_semiconductors": 43, "structure_from_the_learned_potential": {"lattice_angstrom": [[8.027, 0.0, 0.0], [0.0, 12.04, 0.0], [0.021, -4.692, 36.868]], "species": ["Er", "Er", "Ga", "Ga", "Ga", "Ga", "Er", "Er", "Ga", "Ga", "Ga", "Ga", "Ga", "Ga", "Ga", "Ga", "Ga", "Er", "Er", "Er", "Er", "Ge", "Ge", "Ge", "Ge", "Ge", "Ge", "Ge", "Ge", "Ge", "Ge", "Ge", "Ge", "Ge", "Ge", "Ge", "Ge", "Ge", "Ge", "Ge", "Ge", "Ge", "Ge", "Ge", "Ge", "Ge", "Ge", "Ge", "Ge", "Ge", "Ge", "Ge", "Ge", "Ge", "Ge", "Ge", "Ge", "Ge", "Ge", "Ge", "Ge", "Ge", "Ge", "Ge", "Ge", "Ge", "Ge", "Ge", "Ge", "Ge", "Ge", "Ge", "Ge", "Ge", "Ge", "Ge", "Ge", "Ge", "Ge", "Ge", "Ge", "Ge", "Ge", "Ge", "Ge", "Ge", "Ge", "Ge", "Ge", "Ge", "Ge", "Ge", "Ge", "Ge", "Ge", "Ge", "Ge", "Ge", "Ge", "Ge", "Ge", "Ge", "Ge", "Ge", "Ge", "Ge", "Ge", "Ge", "Ge", "Ge", "Ge", "Er", "Ge", "Ge", "Ge", "Ge", "Ge", "Ga", "Er", "Er", "Er", "Er", "Ga", "Ge", "Ga", "Ga", "Ga", "Ga", "Ga", "Ga", "Ga", "Ga", "Ga", "Ga", "Er", "Er", "Er", "Er", "Ga", "Ga", "Ga", "Ga", "Ga", "Ga", "Ga", "Ga", "Ga", "Ga", "Ga", "Ga", "Ga", "Ga", "Ga", "Ga", "Er", "Er", "Er", "Er", "Ga", "Ga", "Ga", "Ga", "Ga", "Ga", "Ga", "Ga"], "cartesian_positions_angstrom": [[1.956, 2.005, -15.824], [6.077, 2.008, -15.822], [2.186, 10.977, -15.697], [5.85, 5.076, -15.678], [5.848, 10.978, -15.706], [2.18, 5.078, -15.677], [2.013, 8.027, -15.736], [6.022, 8.025, -15.736], [8.03, -0.016, -14.862], [8.029, 4.019, -14.842], [4.019, 0.515, -14.443], [4.013, 3.497, -14.437], [4.019, 9.669, -14.104], [4.017, 6.382, -14.09], [8.031, 9.565, -14.052], [8.033, 6.485, -14.052], [8.033, 1.995, -13.49], [1.946, 11.713, -12.57], [6.089, 11.704, -12.573], [6.091, 4.333, -12.56], [1.939, 4.332, -12.557], [4.027, 2.007, -11.875], [4.023, 6.706, -11.491], [4.024, 9.351, -11.498], [8.038, 9.348, -11.445], [8.037, 6.707, -11.441], [8.038, 2.023, -11.126], [2.203, 2.014, -10.007], [5.844, 2.01, -10.008], [6.013, 6.122, -10.018], [2.031, 6.124, -10.017], [2.034, 9.938, -10.021], [6.014, 9.937, -10.021], [2.047, 12.013, -8.594], [2.045, 4.052, -8.591], [5.998, 12.011, -8.594], [5.995, 4.05, -8.592], [6.017, 8.032, -8.474], [2.019, 8.033, -8.472], [8.031, 4.016, -7.168], [8.034, 12.044, -7.17], [4.021, 12.013, -7.117], [4.019, 4.047, -7.114], [8.03, 8.031, -7.068], [4.018, 8.031, -7.056], [4.014, 2.009, -5.702], [4.014, 6.019, -5.661], [4.014, 10.042, -5.661], [0.001, 2.009, -5.713], [0.001, 5.999, -5.687], [0.001, 10.061, -5.687], [6.02, 10.033, -4.257], [6.02, 2.007, -4.257], [6.02, 6.02, -4.257], [2.007, 10.033, -4.257], [2.007, 2.007, -4.257], [2.007, 6.02, -4.257], [6.02, 12.04, -2.838], [6.02, 4.013, -2.838], [6.02, 8.027, -2.838], [2.007, 12.04, -2.838], [2.007, 4.013, -2.838], [2.007, 8.027, -2.838], [0.0, 8.027, -1.419], [0.0, 0.0, -1.419], [0.0, 4.013, -1.419], [4.013, 8.027, -1.419], [4.013, 0.0, -1.419], [4.013, 4.013, -1.419], [0.0, 10.033, 0.0], [0.0, 2.007, 0.0], [0.0, 6.02, 0.0], [4.013, 10.033, 0.0], [4.013, 2.007, 0.0], [4.013, 6.02, 0.0], [2.007, 6.02, 1.419], [2.007, 10.033, 1.419], [2.007, 2.007, 1.419], [6.02, 6.02, 1.419], [6.02, 10.033, 1.419], [6.02, 2.007, 1.419], [2.007, 8.027, 2.838], [2.007, 12.04, 2.838], [2.007, 4.013, 2.838], [6.02, 8.027, 2.838], [6.02, 12.04, 2.838], [6.02, 4.013, 2.838], [4.013, 4.013, 4.257], [4.013, 8.027, 4.257], [4.013, 0.0, 4.257], [8.027, 4.013, 4.257], [8.027, 8.027, 4.257], [8.027, 0.0, 4.257], [4.022, 6.019, 5.653], [4.02, 10.043, 5.686], [4.003, 1.994, 5.736], [8.01, 6.02, 5.655], [8.024, 10.034, 5.688], [8.016, 2.005, 5.704], [2.004, 6.039, 7.021], [2.013, 10.04, 7.096], [6.013, 6.017, 7.084], [6.018, 10.019, 7.126], [1.92, 1.965, 7.214], [6.086, 1.928, 7.217], [2.011, 8.006, 8.458], [6.026, 7.999, 8.529], [1.956, 4.178, 8.594], [6.064, 4.105, 8.641], [1.939, 11.851, 8.76], [6.088, 11.835, 8.788], [3.985, 1.806, 9.211], [3.965, 8.394, 9.972], [0.062, 8.426, 9.982], [4.014, 4.657, 10.06], [8.018, 4.584, 10.085], [0.041, 10.955, 10.167], [3.986, 10.872, 10.277], [6.051, 6.677, 11.453], [1.996, 6.502, 11.491], [6.098, 0.356, 11.833], [1.973, 0.376, 11.884], [2.037, 9.468, 11.989], [6.022, 9.541, 12.015], [3.366, 3.089, 11.931], [0.505, 3.133, 12.004], [3.999, 7.857, 13.374], [4.026, 10.852, 13.399], [0.048, 7.846, 13.422], [0.02, 10.831, 13.471], [4.051, 5.212, 13.418], [0.009, 5.228, 13.532], [4.077, 1.44, 13.699], [8.012, 1.42, 13.761], [2.035, 3.374, 14.734], [6.042, 3.375, 14.762], [6.027, 9.344, 15.018], [2.035, 9.376, 15.009], [6.016, 6.371, 14.861], [2.053, 6.372, 14.897], [2.062, 0.347, 15.036], [6.004, 0.311, 15.04], [4.031, 4.873, 16.357], [4.035, 10.862, 16.543], [0.032, 4.844, 16.413], [0.02, 10.955, 16.417], [4.035, 1.946, 16.486], [4.02, 7.853, 16.504], [0.028, 1.905, 16.479], [0.033, 7.738, 16.376], [1.987, 3.358, 17.919], [2.001, 9.354, 18.029], [6.087, 3.359, 17.916], [6.07, 9.356, 18.035], [2.038, 0.347, 18.056], [2.042, 6.335, 18.017], [6.034, 0.35, 18.057], [6.029, 6.34, 17.998], [4.035, 1.985, 19.415], [4.038, 7.879, 19.542], [0.025, 1.945, 19.474], [0.021, 7.92, 19.386], [4.038, 10.81, 19.535], [4.04, 4.717, 19.406], [0.024, 10.811, 19.418], [0.021, 4.834, 19.542]]}, "structure_relaxed_in_r2scan": {"lattice_angstrom": [[8.027, 0.0, 0.0], [0.0, 12.04, 0.0], [0.024, -4.677, 36.608]], "species": ["Er", "Er", "Ga", "Ga", "Ga", "Ga", "Er", "Er", "Ga", "Ga", "Ga", "Ga", "Ga", "Ga", "Ga", "Ga", "Ga", "Er", "Er", "Er", "Er", "Ge", "Ge", "Ge", "Ge", "Ge", "Ge", "Ge", "Ge", "Ge", "Ge", "Ge", "Ge", "Ge", "Ge", "Ge", "Ge", "Ge", "Ge", "Ge", "Ge", "Ge", "Ge", "Ge", "Ge", "Ge", "Ge", "Ge", "Ge", "Ge", "Ge", "Ge", "Ge", "Ge", "Ge", "Ge", "Ge", "Ge", "Ge", "Ge", "Ge", "Ge", "Ge", "Ge", "Ge", "Ge", "Ge", "Ge", "Ge", "Ge", "Ge", "Ge", "Ge", "Ge", "Ge", "Ge", "Ge", "Ge", "Ge", "Ge", "Ge", "Ge", "Ge", "Ge", "Ge", "Ge", "Ge", "Ge", "Ge", "Ge", "Ge", "Ge", "Ge", "Ge", "Ge", "Ge", "Ge", "Ge", "Ge", "Ge", "Ge", "Ge", "Ge", "Ge", "Ge", "Ge", "Ge", "Ge", "Ge", "Ge", "Ge", "Er", "Ge", "Ge", "Ge", "Ge", "Ge", "Ga", "Er", "Er", "Er", "Er", "Ga", "Ge", "Ga", "Ga", "Ga", "Ga", "Ga", "Ga", "Ga", "Ga", "Ga", "Ga", "Er", "Er", "Er", "Er", "Ga", "Ga", "Ga", "Ga", "Ga", "Ga", "Ga", "Ga", "Ga", "Ga", "Ga", "Ga", "Ga", "Ga", "Ga", "Ga", "Er", "Er", "Er", "Er", "Ga", "Ga", "Ga", "Ga", "Ga", "Ga", "Ga", "Ga"], "cartesian_positions_angstrom": [[1.968, 2.001, -15.715], [6.059, 2.001, -15.717], [2.147, 10.966, -15.594], [5.874, 5.087, -15.546], [5.885, 10.967, -15.596], [2.157, 5.082, -15.551], [2.04, 8.026, -15.581], [5.985, 8.025, -15.59], [8.026, 0.01, -14.733], [8.028, 3.984, -14.732], [4.013, 0.494, -14.352], [4.015, 3.478, -14.305], [4.018, 9.774, -14.03], [4.012, 6.265, -14.019], [8.033, 9.604, -14.009], [8.024, 6.431, -14.002], [8.017, 1.993, -13.423], [1.93, 11.727, -12.51], [6.1, 11.735, -12.508], [6.111, 4.283, -12.476], [1.915, 4.29, -12.483], [4.016, 1.991, -11.826], [4.014, 6.72, -11.506], [4.015, 9.352, -11.494], [8.026, 9.356, -11.436], [8.026, 6.711, -11.444], [8.031, 2.017, -11.078], [2.217, 2.006, -9.966], [5.819, 2.006, -9.967], [6.0, 6.114, -10.023], [2.027, 6.111, -10.026], [2.025, 9.943, -10.012], [6.001, 9.945, -10.011], [2.037, 12.005, -8.564], [2.04, 4.05, -8.567], [5.988, 12.007, -8.563], [5.99, 4.05, -8.569], [6.014, 8.026, -8.484], [2.014, 8.023, -8.485], [8.028, 4.023, -7.16], [8.026, 12.034, -7.156], [4.013, 12.002, -7.1], [4.015, 4.054, -7.103], [8.027, 8.025, -7.078], [4.014, 8.025, -7.066], [4.013, 2.009, -5.702], [4.013, 6.023, -5.659], [4.013, 10.029, -5.66], [0.0, 2.009, -5.714], [0.0, 6.004, -5.686], [0.001, 10.049, -5.687], [6.02, 10.033, -4.257], [6.02, 2.007, -4.257], [6.02, 6.02, -4.257], [2.007, 10.033, -4.257], [2.007, 2.007, -4.257], [2.007, 6.02, -4.257], [6.02, 12.04, -2.838], [6.02, 4.013, -2.838], [6.02, 8.027, -2.838], [2.007, 12.04, -2.838], [2.007, 4.013, -2.838], [2.007, 8.027, -2.838], [0.0, 8.027, -1.419], [0.0, 0.0, -1.419], [0.0, 4.013, -1.419], [4.013, 8.027, -1.419], [4.013, 0.0, -1.419], [4.013, 4.013, -1.419], [0.0, 10.033, 0.0], [0.0, 2.007, 0.0], [0.0, 6.02, 0.0], [4.013, 10.033, 0.0], [4.013, 2.007, 0.0], [4.013, 6.02, 0.0], [2.007, 6.02, 1.419], [2.007, 10.033, 1.419], [2.007, 2.007, 1.419], [6.02, 6.02, 1.419], [6.02, 10.033, 1.419], [6.02, 2.007, 1.419], [2.007, 8.027, 2.838], [2.007, 12.04, 2.838], [2.007, 4.013, 2.838], [6.02, 8.027, 2.838], [6.02, 12.04, 2.838], [6.02, 4.013, 2.838], [4.013, 4.013, 4.257], [4.013, 8.027, 4.257], [4.013, 0.0, 4.257], [8.027, 4.013, 4.257], [8.027, 8.027, 4.257], [8.027, 0.0, 4.257], [4.027, 6.016, 5.656], [4.032, 10.043, 5.685], [3.999, 2.003, 5.717], [8.015, 6.016, 5.657], [8.022, 10.038, 5.688], [8.01, 2.004, 5.701], [2.007, 6.022, 7.029], [2.017, 10.046, 7.078], [6.022, 6.008, 7.09], [6.027, 10.022, 7.136], [1.941, 1.985, 7.179], [6.049, 1.94, 7.192], [2.02, 8.013, 8.446], [6.03, 7.998, 8.536], [1.958, 4.161, 8.611], [6.066, 4.099, 8.657], [1.968, 11.884, 8.714], [6.088, 11.873, 8.768], [3.983, 1.816, 9.206], [3.97, 8.417, 9.975], [0.073, 8.463, 9.968], [4.022, 4.661, 10.064], [8.018, 4.608, 10.107], [0.059, 11.006, 10.153], [4.006, 10.924, 10.215], [6.074, 6.752, 11.47], [2.005, 6.567, 11.475], [6.101, 0.356, 11.842], [1.993, 0.371, 11.878], [2.063, 9.488, 11.937], [6.009, 9.574, 11.964], [3.35, 3.061, 11.906], [0.57, 3.105, 11.981], [4.008, 7.816, 13.368], [4.029, 10.867, 13.385], [0.048, 7.792, 13.456], [0.036, 10.825, 13.43], [4.059, 5.185, 13.391], [0.012, 5.18, 13.434], [4.104, 1.46, 13.67], [8.011, 1.436, 13.73], [2.046, 3.366, 14.723], [6.046, 3.371, 14.752], [6.027, 9.338, 14.95], [2.046, 9.355, 14.95], [6.049, 6.372, 14.769], [2.029, 6.358, 14.786], [2.047, 0.329, 14.979], [6.036, 0.292, 15.0], [4.038, 4.809, 16.36], [4.035, 10.887, 16.435], [0.032, 4.865, 16.304], [0.03, 10.898, 16.384], [4.047, 1.865, 16.393], [4.029, 7.702, 16.315], [0.032, 1.95, 16.437], [0.035, 7.785, 16.368], [2.011, 3.359, 17.858], [2.037, 9.343, 17.912], [6.07, 3.359, 17.859], [6.037, 9.356, 17.906], [2.027, 0.358, 17.969], [2.038, 6.318, 17.917], [6.05, 0.361, 17.975], [6.04, 6.32, 17.901], [4.034, 1.947, 19.363], [4.037, 7.853, 19.403], [0.028, 1.883, 19.5], [0.024, 7.887, 19.279], [4.04, 10.886, 19.441], [4.036, 4.782, 19.38], [0.025, 10.774, 19.259], [0.026, 4.776, 19.431]]}}], "notes_on_the_results": {"notes": ["at electron barriers under 0.28 eV the Fermi level is inside r²SCAN's own conduction band, whose electrons may hold the barrier up", "in 3 of its 4 cells the two crystals have mixed, so the interface isn't abrupt: the barrier there is that of the mixed layer found, and not of the contact's own crystal and face, and the interface energy includes the heat of that reaction, as far as this thin cell and short search let it go", "the search could add or remove atoms at the chemical potentials given, as if from a reservoir, and the interface energy includes what that gained; had the two crystals been their only source, with pure elements left over, the same cells would give 0.99 J/m², or less if those elements reacted in turn"]}, "run_times": ["structure search with the learned potential PET-MAD, 5 runs (111 to 166 atoms): 412 to 1,008 s each on 16 vCPUs (AMD EPYC).", "r²SCAN relaxation in our DFT code, 4 runs (111 to 166 atoms): 179 to 1,899 s each on 16 vCPUs (AMD EPYC, Intel Xeon).", "r²SCAN single point in our DFT code (111 atoms): 621 s on 16 vCPUs (AMD EPYC).", "r²SCAN single point in our DFT code, 3 runs (134 to 166 atoms): 136 to 255 s each on 60 vCPUs (AMD EPYC)."]}